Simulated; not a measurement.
{"formula": "MgCdTe2", "space_group": "R3m", "property": "dielectric response", "method": {"name": "r²SCAN perturbation theory for the field, and r²SCAN+rVV10 finite displacements for the vibrations, at 0 K", "program": "dft", "known_error": "In our tests against measurements, in r²SCAN, electronic permittivities of main-group and closed-shell compounds were typically 4% too high (65 crystals), and static ones under 20 were 4% off (85, mostly measured at room temperature)."}, "notes": ["The indices and the reflectance, at normal incidence, hold well below the gap and above the vibrations, and the polarisability is by Clausius and Mossotti's relation. A single permittivity is a mean over directions, and the single index and the reflectance follow from the mean electronic permittivity. The principal indices are listed lowest first, and the birefringence is their spread.", "Tensors have x along a and y in the plane of a and b, and a Born tensor is that of the atom at its site's listed position, with a row for each direction of the field. An element's sites are numbered in the structure's order.", "The listed frequencies are harmonic, at Γ and transverse, with each degenerate set given once. Stability away from Γ wasn't calculated.", "The static permittivity is for a cell that keeps its shape, so it leaves out any part from a piezoelectric strain.", "The values leave out spin–orbit coupling.", "The remaining notes are on the crystal's structure and ground state.", "The gap in r²SCAN+rVV10 is typically 20 to 30% too narrow, by our tests.", "With spin–orbit coupling a gap in r²SCAN+rVV10 is usually too narrow, so it needn't be nearer the real one than the gap without."], "values": {"static_permittivity": 8.66, "electronic_permittivity": 6.08, "ionic_permittivity": 2.58, "refractive_index": 2.47, "principal_refractive_indices": [2.451, 2.473, 2.473], "birefringence": 0.022, "reflectance_below_the_gap": 0.179, "electronic_polarisability_Å3_per_formula_unit": 20.4, "static_permittivity_tensor": [[8.71, 0, 0], [0, 8.71, 0], [0, 0, 8.56]], "electronic_permittivity_tensor": [[6.12, 0, 0], [0, 6.12, 0], [0, 0, 6.01]], "born_charges_e": [{"site": "Mg", "mean": 1.94, "tensor": [[1.87, 0, 0], [0, 1.87, 0], [0, 0, 2.07]]}, {"site": "Cd", "mean": 2.15, "tensor": [[2.21, 0, 0], [0, 2.21, 0], [0, 0, 2.02]]}, {"site": "Te1", "mean": -1.96, "tensor": [[-1.92, 0, 0], [0, -1.92, 0], [0, 0, -2.06]]}, {"site": "Te2", "mean": -2.12, "tensor": [[-2.17, 0, 0], [0, -2.17, 0], [0, 0, -2.03]]}], "infrared_active_frequencies_cm-1": [33, 117, 141, 142, 244, 254], "permittivity_that_each_adds": [0.09, 0.07, 0.93, 0.41, 0.71, 0.38], "other_optical_frequencies_cm-1": [], "highest_polar_longitudinal_frequency_cm-1": 279}, "structure": {"cell": {"a": 4.585, "c": 22.402}, "sites": [["Mg", "3a", 0, 0, 0], ["Cd", "3a", 0, 0, 0.4986], ["Te", "3a", 0, 0, 0.3725], ["Te", "3a", 0, 0, 0.8756]], "relaxed_in": "r²SCAN+rVV10", "starting_structure": "a calculated one from the Alexandria database"}, "ground_state": {"method": "r²SCAN+rVV10", "program": "dft", "energy_above_hull_meV_per_atom": 2, "magnetic_order": "none"}, "notes_on_the_results": {"notes": ["Of the 2.58 that the ions add to the mean permittivity, 0.93 comes from the vibration at 141 cm⁻¹ (kinetic energy 50% Te and 50% Cd), 0.71 from that at 244 cm⁻¹ (84% Mg and 16% Te) and 0.41 from that at 142 cm⁻¹ (50% Te and 50% Cd). The polar vibrations' mean frequency, weighted by what each adds and taken over inverse squares, is 167 cm⁻¹. That leaves out those under 117 cm⁻¹, which together add only 0.09.", "The lowest optical vibration's kinetic energy is 69% Te and 22% Cd, and the highest one's 91% Mg."]}, "run_times": {"this_property": ["r²SCAN+rVV10 finite-difference Γ-point phonons with their ground state (4 atoms, 108 k-points): 57 s on 16 vCPUs (AMD EPYC).", "r²SCAN DFPT permittivity and Born charges with their ground state (4 atoms, 108 k-points, 600-point k-mesh for the field's response in a reduced basis): 6.3 min on 4 vCPUs (AMD EPYC).", "Together these used 40 vCPU-minutes."]}}